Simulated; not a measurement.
{"film": "amorphous InGaZnO₄ of low density (5.53 g/cm³)", "defect": "one added H", "method": "Plane-wave PAW DFT in VASP 6.6.1, with the potentials In_d, Ga_d_GW, Zn, O and H, at 450 eV, in a periodic amorphous cell of about 72 metal atoms, made self-consistent at the one k-point (¼, ¼, ¼). Each run begins with a rough one in PBEsol, which in a charged cell gives a BRMIX warning, as it starts from neutral atoms. Every run is a single point at a structure that r²SCAN relaxed in our DFT code, in a cell that a learned potential had quenched. A defect's structure is a minimum from a search about one site. It needn't be the lowest there, nor its charge the stable one. The cell has one defect for about 100 O, and a uniform background cancels any charge. Its O are matched to the perfect film's by the least movement, which also names any vacant site, and a distance from the defect is from the nearest of that site and its H. r²SCAN and LAK are meta-GGAs, and HSE06 is a screened hybrid. A quadrupole coupling, as NMR sees it, is C_Q = eQV_zz/h, where V_zz is the largest principal value in size of the electric field gradient at the nucleus, with the atoms at rest and no spin. η is that tensor's asymmetry, from 0 to 1, and near 1 the sign of C_Q means little. Q is 2.85783 for ²H, −25.58 for ¹⁷O, 772 for ¹¹⁵In, 107 for ⁷¹Ga and 122 for ⁶⁷Zn, in mb (Pyykkö, Mol. Phys. 116, 1328, 2018), the last good to 8%. The cores are frozen, so their polarisation is left out. The atoms described are any H, any hydroxyl's O, the nearest metal to any H on metal and, where electrons are trapped, the nearby metal or pair of metals whose spheres gain most s electrons in r²SCAN. Beside an H, those must also match the metals that hold the electrons in our DFT code. If that leaves no O or no metal, the most changed one is added, which is that within 4 Å whose 1s level the defect moves most, up or down. In, Ga and Zn count as bonded to O within 2.65, 2.35 and 2.5 Å, and to H within 2.45, 2.2 and 2.25, and H to O within 1.3.", "film's_making": "The film is modelled by 8 cubic, periodic and stoichiometric cells of 168 atoms, with no surface and no hydrogen of their own. A learned potential cooled each from a melt, at 10 K/ps from 1,900 to 700 K, in a swollen box that it then released, which left it less dense, with wider voids. r²SCAN relaxed the cells to zero pressure, though a cube keeps a shear stress of about 1 GPa, and aged them: it put a vacancy (neutral, and +2) or a proton at each O, or a hydride beside each metal atom, relaxed, undid that and relaxed again, and kept any form that was over 0.04 eV lower with no O–O or metal–metal bond. A wider search can still find lower ones. A sputtered or ALD film isn't made so, and its structure may differ.", "known_errors": "Against PySCF's r²SCAN with all electrons in 11 small molecules, the gradients at In, Ga and Zn were on average 10 to 12% too small with the usual potentials, and 2 to 4% with semicore ones, which free the next s and p shells. With either they were about 4% too small at O, and 3% too large at H. In four cells of amorphous InGaZnO₄, semicore potentials raised In's by 10%, Ga's by 9% and Zn's by 4%. No value here is corrected for that. In five defects' cells with the usual potentials, a cutoff of 600 eV or four k-points moved an element's in r²SCAN by under 1% on average. No larger cell was tried, and no second code has repeated a film.", "lab_check": "Against seven measured couplings of Zn, Ga and O in crystalline oxides and hydroxides, r²SCAN's median miss was 20%, which misses our bar of 15%, LAK's 20% and HSE06's 18%. r²SCAN's were 20 to 26% too small at three Ga, 43% at the one Zn, and up to 17% too large at three O. With semicore potentials, which we tried afterwards, its median miss was 18%. We found none at In or H, or in a film.", "series": "Quadrupole couplings: added H atoms in amorphous InGaZnO₄ of low density (5.53 g/cm³)", "cell": {"name": "cell 6, site 78", "atoms_with_no_defect": "In24 Ga24 Zn24 O96", "side_Å": 13.27, "film's_density_g/cm³": 5.53}, "charge": "+1", "hydrogen_is": "a hydroxyl", "atoms_within_4_Å_of_the_defect_or_described_below,_by_their_numbers_in_this_cell,_xyz_in_Å": "H 168: 0.00 0.00 0.00; O 86: -0.60 0.03 0.78; O 123: 0.67 -0.50 -1.45; Ga 26: -0.86 -1.54 -1.61; Ga 27: 0.21 0.67 2.39; In 12: -2.53 0.74 0.46; Ga 46: 0.99 1.09 -2.43; O 77: -2.19 -0.29 -1.83; O 78: 2.03 0.70 2.06; O 142: -0.99 -2.99 -0.46; O 152: -0.22 2.45 2.17; O 162: -0.11 2.52 -2.15; In 6: 2.81 -1.12 -1.68; O 159: 1.40 -2.62 1.79; O 121: 1.80 3.07 -0.15; O 79: 2.78 1.00 -1.99; In 14: 3.21 1.56 0.15; O 92: 3.59 -0.50 0.24; O 157: -0.77 -0.23 3.60; In 19: 0.89 -3.69 0.15; O 141: -2.71 2.73 0.06; In 20: 2.92 -1.29 2.18; Ga 38: 0.67 3.70 1.08", "nuclei": [{"nucleus": "²H of atom 168", "is": "a hydroxyl's H", "neighbours_(and_how_many_O_each_metal_has)": "nearest O at 0.989 and 1.68 Å; its O has Ga at 1.91 Å (4 O), In at 2.08 Å (5 O)", "C_Q_MHz": {"r²SCAN": 0.215, "LAK": 0.214, "HSE06": 0.215}, "η": {"r²SCAN": 0.11, "LAK": 0.12, "HSE06": 0.11}}, {"nucleus": "¹⁷O of atom 86", "is": "a hydroxyl's O", "neighbours_(and_how_many_O_each_metal_has)": "Ga at 1.91 Å (4 O), In at 2.08 Å (5 O); H at 0.989 Å", "from_the_defect_Å": 0.99, "in_the_perfect_film": "Ga at 1.88 Å (4 O), Ga at 1.98 Å (4 O), In at 2.04 Å (5 O)", "moved_from_there_Å": 0.29, "in_the_perfect_film_in_r²SCAN": {"C_Q_MHz": 6.25, "η": 0.23}, "C_Q_MHz": {"r²SCAN": 6.46, "LAK": 6.2, "HSE06": 6.63}, "η": {"r²SCAN": 0.62, "LAK": 0.72, "HSE06": 0.6}}, {"nucleus": "⁷¹Ga of atom 26", "is": "the most changed metal within 4 Å", "neighbours": "O at 1.84, 1.86, 1.86 and 1.87 Å; nearest metal In at 3.01 Å", "from_the_defect_Å": 2.39, "in_the_perfect_film": "O at 1.83, 1.86, 1.87 and 1.98 Å; nearest metal In at 3.11 Å", "moved_from_there_Å": 0.64, "in_the_perfect_film_in_r²SCAN": {"C_Q_MHz": 21.3, "η": 0.6}, "C_Q_MHz": {"r²SCAN": -16.9, "LAK": -16.8, "HSE06": -17.4}, "η": {"r²SCAN": 0.69, "LAK": 0.7, "HSE06": 0.69}}], "other_atoms_within_4_Å": {"columns": "the atom (and its neighbours), its distance from the defect in Å, C_Q in MHz in the perfect film in r²SCAN, the same here in r²SCAN, LAK and HSE06, and η here in r²SCAN", "rows": ["O 123 (InGa2) 1.68 5.12 -3.25 -3.05 -3.40 0.79", "Ga 27 (4 O) 2.49 -15.4 -22.6 -22.7 -23.7 0.66", "In 12 (5 O) 2.67 308 284 280 297 0.59", "Ga 46 (4 O) 2.84 -17.3 -18.0 -18.0 -18.8 0.60", "O 77 (InGa2) 2.86 -4.93 5.44 5.13 5.66 0.53", "O 78 (In2Ga2) 2.98 -3.30 -3.02 -2.90 -3.09 0.39", "O 142 (In2Ga) 3.18 4.78 4.36 4.12 4.41 0.52", "O 152 (InGa2) 3.28 3.97 3.64 3.47 3.79 0.90", "O 162 (InGaZn2) 3.32 -3.21 -3.21 -3.01 -3.32 0.75", "In 6 (6 O) 3.46 142 -142 -141 -149 0.92", "O 159 (In2Zn) 3.47 4.91 5.05 4.57 5.30 0.43", "O 121 (InGaZn) 3.56 5.24 5.24 4.81 5.48 0.49", "O 79 (In2GaZn) 3.56 -2.06 -2.21 -2.17 -2.23 0.55", "In 14 (6 O) 3.57 215 199 198 209 0.56", "O 92 (In4) 3.64 1.13 1.14 1.02 1.26 0.51", "O 157 (Ga2Zn) 3.68 4.93 4.93 4.46 5.17 0.87", "In 19 (4 O) 3.80 -127 140 137 149 0.51", "O 141 (InZn3) 3.85 -2.02 -2.37 -2.18 -2.55 0.74", "In 20 (6 O) 3.86 171 157 155 166 0.75", "Ga 38 (4 O) 3.92 -20.4 -21.3 -21.2 -22.3 0.18"]}, "run_times": ["r²SCAN ground state, with core levels and field gradients, in VASP, 2 runs (168 to 169 atoms): 780 to 847 s each on 16 vCPUs (AMD EPYC, Intel Xeon).", "LAK ground state, with core levels and field gradients, in VASP (169 atoms): 689 s on 16 vCPUs (Intel Xeon).", "HSE06 ground state, with core levels and field gradients, in VASP (169 atoms): 3,119 s on 16 vCPUs (AMD EPYC)."]}